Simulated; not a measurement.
{"formula": "YTi2Al20", "space_group": "Fd-3m", "property": "core-level shift in X-ray photoemission", "of": {"line": "Ti 2p", "reference": "titanium, in space group 194"}, "method": {"name": "r²SCAN without spin–orbit coupling, with a core electron lifted to the Fermi level on one atom in a supercell of 46 atoms, and the valence electrons relaxed (ΔSCF). Our own script subtracts the reference crystal's result", "program": "VASP 6.6.1", "known_error": "In our tests on 43 lines of metals it missed the measured shifts by 0.3 eV on average, and Pd's and Pt's in intermetallics were about 0.6 too high."}, "notes": ["A positive shift is a higher binding energy than the reference's. The initial-state part is from the level's depth in the ground state, and the screening part is positive where the hole is screened less well than in the reference. Satellites, vibrations and surfaces are left out.", "The level's depth is from the crystal's own cell, and the screening part from two runs of the supercell with the same settings, with the hole and without. There the hole's atom is a species of its own, and the others may have softer PAW files.", "The reference was calculated at its measured structure."], "structure": {"origin_choice": 2, "cell": {"a": 14.566}, "sites": [["Y", "8a", 0.125, 0.125, 0.125], ["Ti", "16d", 0.5, 0.5, 0.5], ["Al", "16c", 0, 0, 0], ["Al", "48f", 0.4864, 0.125, 0.125], ["Al", "96g", 0.0595, 0.0595, 0.3249]], "relaxed_in": "r²SCAN", "starting_structure": "a guess, made by putting other elements into another crystal's structure, and relaxing or resizing it with learned potentials"}, "values": {"binding_energy_from_the_fermi_level_eV": 453.3, "binding_energy_shift_eV": -0.5, "initial_state_part_eV": -0.7, "screening_part_eV": 0.2, "counted_from": "the Fermi level", "reference_counted_from": "the Fermi level"}, "ground_state": {"method": "r²SCAN", "program": "our DFT code", "energy_above_hull_meV_per_atom": 2, "magnetic_order": "none"}, "run_times": {"this_property": ["VASP, r²SCAN ground state with its core levels, 2 runs: 37 s (2 atoms, 6,776 k-points) and 4.6 min (46 atoms, 5×5×5 k-mesh) on 16 vCPUs.", "VASP, r²SCAN ΔSCF core-level binding energy from a ground state and a core-hole run, 2 runs: 6.4 min (46 atoms, 3×3×3 k-mesh) and 8.3 min (36 atoms, 4×4×4 k-mesh) on 16 vCPUs (AMD EPYC).", "Together these used 5.3 vCPU-hours.", "Its runs, timed or not, include those on its reference."]}}